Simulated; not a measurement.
{"formula": "Zr3Zn3Ga", "space_group": "Imm2", "property": "Bader charges", "method": {"name": "r²SCAN, with Bader's analysis of the density", "program": "our DFT code", "known_error": "In our tests on over 100 crystals, our DFT code's and VASP's mean charges of an element differed by 0.01 e in the median, and by about 0.3 e at most, in perchlorates, where our DFT code's match a calculation with all the electrons."}, "notes": ["Sites are numbered by element in the order of the structure's list, and are given only where an element's atoms differ by 0.05 e or more.", "A Bader charge is not an oxidation state: in a salt it's usually smaller, and in an alloy it also counts how the atoms share the space.", "Our own script averages the atoms' charges, and gives any maximum of the density on a bond between two like atoms of a non-metal or metalloid to those atoms.", "Electrons between the atoms, as in an electride, count as an atom's unless the density has a maximum there."], "caution": "The crystal's structure or ground state is in some doubt; see the notes after the results.", "values": {"mean_charges_e": {"Zr": 1.16, "Zn": -0.88, "Ga": -0.86}, "charges_of_unlike_sites_e": {"Zr1": 1.05, "Zr2": 1.07, "Zr3": 1.37, "Zn1": -0.93, "Zn2": -0.99, "Zn3": -0.72}, "mean_basin_volumes_Å3": {"Zr": 17.1, "Zn": 18.7, "Ga": 19.5}}, "structure": {"cell": {"a": 3.324, "b": 4.172, "c": 18.323}, "sites": [["Zr", "2a", 0, 0, 0], ["Zr", "2a", 0, 0, 0.3981], ["Zr", "2b", 0, 0.5, 0.1998], ["Zn", "2a", 0, 0, 0.5576], ["Zn", "2a", 0, 0, 0.84], ["Zn", "2b", 0, 0.5, 0.7674], ["Ga", "2b", 0, 0.5, 0.6331]], "relaxed_in": "r²SCAN", "starting_structure": "a calculated one from the Alexandria database"}, "ground_state": {"method": "r²SCAN", "program": "our DFT code", "energy_above_hull_meV_per_atom": 73, "magnetic_order": "antiferromagnetic"}, "notes_on_the_results": {"notes": ["The remaining notes are on the crystal's structure and ground state.", "Only some starts reach its moments, and DFT often gives such a metal moments that the real one lacks, so this one's may not be real."]}, "run_times": {"this_property": ["Our DFT code, r²SCAN single point with Bader charges (14 atoms, 400 k-points, spin-polarised): 2.6 min on 16 vCPUs (AMD EPYC)."]}}